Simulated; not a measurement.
{"formula": "CsTcCoP2", "space_group": "I-4m2", "property": "relaxed structure and formation energy", "method": {"name": "r²SCAN", "program": "dft", "known_error": "On compounds other than oxides and halides in our tests, it missed measured formation enthalpies by 0.06 eV per atom and volumes by 1.6% on average. Its competing phases and elements may have used any of our builds. Put on one zero, their energies agreed within 0.13 meV per atom in nine of ten, but about one magnetic run in fifty ended in another state."}, "notes": ["A learned potential took the relaxation's first steps, and DFT finished it. No distortion of lower symmetry was looked for, except any that an order of spins or orbitals brings, so the crystal may be unstable against one.", "The hull is built from a list of measured and predicted phases of these elements, in the same method. Most of those were relaxed by a learned potential and then loosely by DFT, which in a few left the potential's cell as it was.", "In our tests the cohesive energies of 22 transition metals missed by 0.4 eV per atom on average, and a compound carries its elements' errors in proportion.", "The density takes Tc's mass number as 98.", "The states at the Fermi level are averaged over about 0.1 eV.", "Our list of phases has no other structure of this formula, so none was compared.", "r²SCAN puts the magnetic metals Cr, Fe and Co too low in energy beside many of their compounds, so one that has been made can seem unstable, most of all where that element is among its competing phases. In our tests, the formation energies of CoSb, Co₂P, Zr₂Co, HfCo₂, FeGe, FeSi and Cr₃Si lay about 0.1 to 0.2 eV per atom above measured ones, but those of Pt's alloys with Cr or Fe (CrPt₃, FePt, FePt₃ and Fe₃Pt) lay about as far below.", "Technetium has no stable isotope, so this crystal is radioactive.", "This is the lowest state found from seven collinear starts."], "values": {"formation_energy_eV_per_atom": -0.592, "energy_above_hull_meV_per_atom": 0, "cohesive_energy_eV_per_atom": 4.28, "band_gap_eV": 0.0, "states_at_fermi_level_per_eV_per_atom": 0.54, "unenhanced_sommerfeld_coefficient_mJ_per_K2_per_mol_of_atoms": 1.27, "density_g_per_cm3": 5.29, "volume_Å3_per_atom": 22.09, "magnetic_order": "none", "dimensions_of_bonding": 3, "is_polar": false, "nearest_neighbours_Å": {"Co–P": 2.26, "Tc–P": 2.26, "Cs–P": 3.71}, "neighbours": {"Cs": "8 P at 3.71 Å [distorted CsP₈ cube]", "Tc": "4 P at 2.26 Å and 4 Co at 2.77 Å [TcP₄ tetrahedron, angles 104 to 120°]", "Co": "4 P at 2.26 Å and 4 Tc at 2.77 Å [CoP₄ tetrahedron, angles 104 to 120°]", "P": "2 Tc at 2.26 Å, 2 Co at 2.26 Å and 4 Cs at 3.71 Å"}, "shortest_distances_of_other_pairs_Å": {"Cs–Cs": 3.92, "Tc–Tc": 3.92, "Co–Co": 3.92}, "lowest_mixture_of_other_formulas": [{"formula": "CsCo2P2", "space_group": "I4/mmm", "share_of_atoms": 0.333, "formation_energy_eV_per_atom": -0.573, "structure_is_by_analogy": true}, {"formula": "Cs2TcP2", "space_group": "Ibam", "share_of_atoms": 0.333, "formation_energy_eV_per_atom": -0.577, "structure_is_by_analogy": true}, {"formula": "TcCoP", "space_group": "Pnma", "share_of_atoms": 0.2, "formation_energy_eV_per_atom": -0.534, "structure_is_by_analogy": true}, {"formula": "TcP", "space_group": "Pnma", "share_of_atoms": 0.133, "formation_energy_eV_per_atom": -0.633, "structure_is_by_analogy": true}], "energy_above_that_mixture_meV_per_atom": -17}, "structure": {"cell": {"a": 3.921, "c": 14.363}, "sites": [["Cs", "2a", 0, 0, 0], ["Tc", "2c", 0, 0.5, 0.25], ["Co", "2d", 0, 0.5, 0.75], ["P", "4e", 0, 0, 0.3286]], "relaxed_in": "r²SCAN", "before_relaxation": {"source": "a calculated one from the Open Quantum Materials Database", "space_group": "I-4m2", "cell": {"a": 3.954, "c": 14.223}, "sites": [["Cs", "2a", 0, 0, 0], ["Tc", "2c", 0, 0.5, 0.25], ["Co", "2d", 0, 0.5, 0.75], ["P", "4e", 0, 0, 0.3301]]}}, "notes_on_the_results": {"notes": ["Through its 4 P, Tc shares edges with 4 Co, and corners with 4 Tc (Tc–P–Tc 120°). Through its 4 P, Co shares edges with 4 Tc, and corners with 4 Co (Co–P–Co 120°). That count leaves out Cs.", "The formation energy is relative to bcc Cs, hcp Tc, ferromagnetic fcc Co (lower in r²SCAN than its usual form) and black P (measured enthalpies usually start from red P or else from white P, which lies higher).", "The relaxed crystal is itself among the listed phases, one from OQMD."]}, "run_times": {"relaxation_and_ground_state": ["The learned potential PET-OMat, first guess at the structure, which DFT may not use (5 atoms): 11 s on 4 vCPUs (Intel Xeon).", "r²SCAN single point, 10 runs: from 12 s (5 atoms, 400 k-points, light settings) to 57 s (10 atoms, 200 k-points, spin-polarised, light settings) on 4 vCPUs (Intel Xeon), summing to 4.3 min.", "r²SCAN single point, 3 runs (spin-polarised): from 11 s (10 atoms, 400 k-points) to 2.2 min (20 atoms, 144 k-points, light settings) on 16 vCPUs, summing to 3.1 min.", "r²SCAN relaxation, 2 runs (5 atoms, 400 k-points, spin-polarised, 5 steps): 14 to 15 s each on 16 vCPUs (Intel Xeon).", "r²SCAN single point with band energies (5 atoms, 400 k-points, bands at 184 k-points): 34 s on 4 vCPUs (Intel Xeon).", "Together these used 78 vCPU-minutes."]}}